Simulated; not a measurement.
{"formula": "HfP2", "space_group": "P4/nmm", "property": "Bader charges", "method": {"name": "r²SCAN, with Bader's analysis of the density", "program": "our DFT code", "known_error": "In our tests on over 100 crystals, our DFT code's and VASP's mean charges of an element differed by 0.01 e in the median, and by about 0.3 e at most, in perchlorates, where our DFT code's match a calculation with all the electrons."}, "notes": ["Sites are numbered by element in the order of the structure's list, and are given only where an element's atoms differ by 0.05 e or more.", "A Bader charge is not an oxidation state: in a salt it's usually smaller, and in an alloy it also counts how the atoms share the space.", "Our own script averages the atoms' charges, and gives any maximum of the density on a bond between two like atoms of a non-metal or metalloid to those atoms.", "Electrons between the atoms, as in an electride, count as an atom's unless the density has a maximum there.", "The values leave out spin–orbit coupling."], "caution": "The crystal's structure or ground state is in some doubt; see the notes after the results.", "values": {"mean_charges_e": {"Hf": 1.85, "P": -0.93}, "charges_of_unlike_sites_e": {"P1": -0.64, "P2": -1.21}, "mean_basin_volumes_Å3": {"Hf": 12.3, "P": 18.5}}, "structure": {"origin_choice": 2, "cell": {"a": 3.541, "c": 7.87}, "sites": [["Hf", "2c", 0.25, 0.25, 0.2675], ["P", "2a", 0.75, 0.25, 0], ["P", "2c", 0.25, 0.25, 0.6154]], "relaxed_in": "r²SCAN", "starting_structure": "a calculated one from the Alexandria database"}, "ground_state": {"method": "r²SCAN", "program": "our DFT code", "energy_above_hull_meV_per_atom": 39, "magnetic_order": "none"}, "notes_on_the_results": {"notes": ["The remaining notes are on the crystal's structure and ground state.", "The crystal lies 39 meV per atom above another structure of this formula, one from Alexandria in space group I4/mcm.", "Another structure of this formula, one from the Materials Project in space group Pnma, lies 33 meV per atom below the crystal."]}, "run_times": {"this_property": ["Our DFT code, r²SCAN single point with Bader charges (6 atoms, 968 k-points): 25 s on 4 vCPUs (Intel Xeon)."]}}